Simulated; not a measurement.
{"formula": "Nb2VB6", "space_group": "P6/mmm", "property": "electric field gradients and quadrupole couplings", "method": {"name": "r²SCAN", "program": "dft", "known_error": "In our tests on 74 crystals, 83 quadrupole couplings of various elements lay typically 10% from the measured ones, and within 25% four times in five, though small ones can be far off."}, "notes": ["The gradients are for atoms at rest. Vzz is the tensor's principal value of largest size. A coupling is the size of eQVzz/h, for the isotope's tabulated quadrupole moment Q (Stone, IAEA, INDC(NDS)-0833, 2021). A site's number counts its element's sites in the structure's order."], "caution": "Some of these results are doubtful; see the notes after them.", "structure": {"cell": {"a": 3.066, "c": 9.666}, "sites": [["Nb", "2e", 0, 0, 0.3261], ["V", "1a", 0, 0, 0], ["B", "2d", "1/3", "2/3", 0.5], ["B", "4h", "1/3", "2/3", 0.1532]], "relaxed_in": "r²SCAN", "starting_structure": "a calculated one, made by putting other elements into a structure from the Materials Project or the Crystallography Open Database and relaxing it with the learned potential PET-OMat"}, "values": {"sites": {"Nb": {"Vzz_1e21_V_per_m2": 5.05, "asymmetry": 0.0, "isotope": "93Nb", "quadrupole_coupling_size_MHz": 39.1, "highest_NQR_line_MHz": 6.51}, "V": {"Vzz_1e21_V_per_m2": 1.39, "asymmetry": 0.0, "isotope": "51V", "quadrupole_coupling_size_MHz": 1.75, "highest_NQR_line_MHz": 0.374}, "B1": {"Vzz_1e21_V_per_m2": 0.14, "asymmetry": 0.0, "Vzz_axis": "along c", "isotope": "11B", "quadrupole_coupling_size_MHz": 0.138, "highest_NQR_line_MHz": 0.069}, "B2": {"Vzz_1e21_V_per_m2": 0.17, "asymmetry": 0.0, "Vzz_axis": "along c", "isotope": "11B", "quadrupole_coupling_size_MHz": 0.169, "highest_NQR_line_MHz": 0.084}}}, "ground_state": {"method": "r²SCAN", "program": "dft", "energy_above_hull_meV_per_atom": 14, "magnetic_order": "none"}, "notes_on_the_results": {"notes": ["By Löwdin's projections, B1's p orbital along the axis of Vzz holds 0.90 electrons, and the two across it 0.85 each on average; B2's p orbital along the axis of Vzz holds 0.90 electrons, and the two across it 0.86 each on average. These counts move charge from anions to cations, so they compare only between sites with like neighbours, and to about 0.03 electron. In our tests an imbalance of under 0.2 electron followed the gradient poorly.", "At Nb and V, a coarser mesh of k-points may change the gradient by up to a quarter, or by 0.04 × 10²¹ V/m² where it is small."]}, "run_times": {"this_property": ["r²SCAN single point with electric field gradients (9 atoms, 6,561 k-points): 7 s on 16 vCPUs (AMD EPYC).", "r²SCAN single point with electric field gradients (9 atoms, 3,087 k-points): 14 s on 4 vCPUs (AMD EPYC).", "r²SCAN single point (9 atoms, 1,280 k-points): 9 s on 4 vCPUs (AMD EPYC).", "Together these used 3.4 vCPU-minutes."]}}